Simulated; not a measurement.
{"formula": "Cs2PuI6", "space_group": "Fm-3m", "property": "relaxed structure and formation energy", "method": {"name": "r²SCAN+U (U = 1 eV on Pu)", "program": "dft", "known_error": "On 18 oxides and halides of Np and Pu in our tests, each left out of the fit of its elements' energies, it missed measured formation enthalpies by 0.04 eV per atom on average, but, partly against estimated enthalpies, it put some halides 0.05 to 0.27 too low."}, "notes": ["A learned potential took the relaxation's first steps, and DFT finished it. No distortion of lower symmetry was looked for, except any that an order of spins or orbitals brings, so the crystal may be unstable against one.", "The values with spin–orbit coupling rest on a further run, with no atom moved and the spins started along c. All the others leave it out.", "The hull is built from a list of measured and predicted phases of these elements, in the same method. Most of those were relaxed by a learned potential and then loosely by DFT, which in a few left the potential's cell as it was.", "The energies of the metals with a U, and of O₂, F₂ and Cl₂, each have a shift that is fitted to measured formation enthalpies.", "The density takes Pu's mass number as 244.", "The formation energy is relative to bcc Cs, Pu's fitted energy and solid I₂.", "The moments on plutonium are the spins alone, without the orbital moment, which opposes the spin and is usually as large or larger. The real moments on plutonium, and their order, may be quite different, or they may vanish.", "Plutonium has no stable isotope, so this crystal is radioactive.", "Its gap is called direct or indirect in the zone of the magnetic cell, which is twice as large as the crystal's primitive cell and folds its bands.", "The formation energy isn't corrected for spin–orbit coupling.", "In our tests on NpO₂ and PuO₂, the gap in r²SCAN+U was 0.9 to 1.4 eV too narrow (against the measured gaps in McCleskey et al., J. Appl. Phys. 113, 013515, 2013).", "r²SCAN+U can choose the wrong magnetic order, or give one to a crystal that really has none."], "caution": "Some of these results are doubtful; see the notes after them.", "structure": {"cell": {"a": 12.019}, "sites": [["Cs", "8c", 0.25, 0.25, 0.25], ["Pu", "4a", 0, 0, 0], ["I", "24e", 0.2496, 0, 0]], "relaxed_in": "r²SCAN+U (U = 1 eV on Pu)", "before_relaxation": {"source": "a calculated one from the Alexandria database", "space_group": "Fm-3m", "cell": {"a": 12.135}, "sites": [["Cs", "8c", 0.25, 0.25, 0.25], ["Pu", "4a", 0, 0, 0], ["I", "24e", 0.2475, 0, 0]]}}, "values": {"formation_energy_eV_per_atom": -1.483, "energy_above_hull_meV_per_atom": 11, "band_gap_eV": 0.74, "gap_is_direct": false, "least_direct_gap_eV": 0.77, "density_g_per_cm3": 4.86, "volume_Å3_per_atom": 48.22, "magnetic_order": "antiferromagnetic", "kind_of_order_is_decided_in_this_method": true, "net_moment_μB_per_formula_unit": 0.0, "band_gap_with_spin_orbit_eV": 0.72, "dimensions_of_bonding": 3, "is_polar": false, "nearest_neighbours_Å": {"Pu–I": 3.0, "Cs–I": 4.25}, "neighbours": {"Cs": "12 I at 4.25 Å [CsI₁₂ cuboctahedron]", "Pu": "6 I at 3.00 Å [PuI₆ octahedron]", "I": "1 Pu at 3.00 Å and 4 Cs at 4.25 Å"}, "lowest_mixture_of_other_formulas": [{"formula": "Cs2PuI5", "space_group": "Pnma", "share_of_atoms": 0.667, "formation_energy_eV_per_atom": -1.673, "structure_is_from": "Alexandria"}, {"formula": "CsI3", "space_group": "Pnma", "share_of_atoms": 0.222, "formation_energy_eV_per_atom": -0.958, "structure_is_from": "the Materials Project"}, {"formula": "PuI3", "space_group": "R-3", "share_of_atoms": 0.111, "formation_energy_eV_per_atom": -1.49, "structure_is_from": "Alexandria"}], "energy_above_that_mixture_meV_per_atom": 11}, "notes_on_the_results": {"notes": ["Another structure of this formula, one built by analogy with a form of Cs₂PuCl₆, in space group P-3m1, lies 16 meV per atom above the crystal.", "The relaxed crystal is itself among the listed phases, one from Alexandria.", "An order of the f orbitals strains the crystal by up to 1.5% and shifts atoms by up to 0.02 Å, which is averaged out in the structure that is given.", "Occupations of the f shells' natural orbitals, out of 1 for each spin, with U = 1 eV on Pu: Pu, majority 0.99 × 4, 0.31, 0.30, 0.14 and minority 0.09 × 2, 0.08, 0.03 × 2, 0.02, 0.00. These 5f orbitals are found without spin–orbit coupling, which would mix them, so the real states are combinations of them.", "The electrons with a U may settle in several states, and this is the lowest that a search found in this cell. The orbitals with a U have less symmetry than the starting structure, and the atoms were free to follow. An order of f orbitals can distort a crystal far more here than it really does.", "Spin–orbit coupling changes the gap by at most a third, and on average narrows the direct gaps by under a third of the least one, so the bands are taken not to be inverted by it. Its band edges weren't searched for again with spin–orbit coupling, so its gap with that may be too wide."]}, "run_times": {"relaxation_and_ground_state": ["The learned potential PET-OMat, first guess at the structure, which DFT may not use (9 atoms): 11 s on 4 vCPUs (AMD EPYC).", "r²SCAN+U single point, 10 runs (spin-polarised): from 44 s (9 atoms, 3×3×3 k-mesh) to 2.0 min (9 atoms, 128 k-points) on 4 vCPUs (Intel Xeon), summing to 11 min.", "r²SCAN+U single point, 2 runs (18 atoms, 16 k-points, spin-polarised, light settings): 22 to 23 s each on 16 vCPUs.", "r²SCAN+U search for the lowest filling of the orbitals, 3 runs (spin-polarised, light settings): from 61 s (18 atoms, 3 k-points) to 5.6 min (9 atoms, 9 k-points) on 4 vCPUs (Intel Xeon), summing to 11 min.", "r²SCAN+U relaxation, 6 runs (spin-polarised): from 50 s (9 atoms, 50 k-points, 2 steps) to 4.2 min (18 atoms, 64 k-points, 2 steps) on 16 vCPUs (Intel Xeon), summing to 14 min.", "r²SCAN+U single point with band energies, 3 runs (18 atoms, spin-polarised): from 44 s (15 k-points, bands at 10 k-points) to 3.6 min (64 k-points, bands at 53 k-points) on 16 vCPUs, summing to 6.9 min.", "r²SCAN+U+SOC single point with band energies (18 atoms, 15 k-points, bands at 10 k-points): 6.4 min on 16 vCPUs (AMD EPYC).", "Together these used 8.9 vCPU-hours."]}}